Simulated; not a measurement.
{"formula": "La5IrAg2", "space_group": "Pbam", "property": "orbital make-up of the electronic states", "method": {"name": "r²SCAN, with Löwdin's projections of the states", "program": "our DFT code", "known_error": "In our tests on 61 crystals, our DFT code and VASP agreed within 0.05 eV on a centre and 1 point on a share nine times in ten, but another choice of orbitals often changes a share by 10 to 60% of itself, and typically moves a centre by 0.1 eV, or by 0.3 for an early metal's d and 0.7 for a metal's p."}, "notes": ["Our DFT code projects the states on free atoms' orbitals, made orthogonal by Löwdin's method, and our own script averages over energy, so counts and shares are approximate.", "A shell's centre is the mean energy of the middle 80% of its filled states, over all its element's atoms, and its marks are the means around their 10% and 90% points. Its count includes its share of the bonds, so a formally empty shell has one too.", "Energies are from the Fermi level, and states are counted down to −12 eV, or −17 for La 5d. A shell may have gaps between its marks, so its centre is a mean and needn't be a level. Weight in a distant band can pull a mark far out, and the centre too.", "Densities of states are of both spins, and are converged to about 5%, except beside narrow peaks and in dips. Those at the Fermi level are averaged over about 0.1 eV, so beside a steep edge they take in its tail.", "The rest of the states lies in shells that aren't named, such as most elements' outer s, or in no orbital, as between the atoms. Most metals' empty p shells aren't projected on, so their neighbours' counts and shares take in part of that weight.", "The d shell of La is wide enough to take in part of the neighbours' states, so its weight in the filled states and at the Fermi level can be too high.", "The f shell of La is empty in the free atom, so its count is mixed in from other states, and its weight in the filled states and at the Fermi level depends much on the projection.", "These states are calculated without spin–orbit coupling, which would split Ir 5d."], "caution": "The crystal's structure or ground state is in some doubt; see the notes after the results.", "structure": {"cell": {"a": 8.209, "b": 12.103, "c": 4.875}, "sites": [["La", "2a", 0, 0, 0], ["La", "4g", 0.1499, 0.3005, 0], ["La", "4h", 0.1829, 0.578, 0.5], ["Ir", "2c", 0, 0.5, 0], ["Ag", "4h", 0.0733, 0.8362, 0.5]], "relaxed_in": "r²SCAN", "starting_structure": "a calculated one from the Alexandria database"}, "values": {"filled_shells": {"La 5d": {"electrons_per_atom": 2.2, "centre_eV": -1.65, "lower_mark_eV": -3.9, "upper_mark_eV": -0.2}, "La 4f": {"electrons_per_atom": 0.1, "centre_eV": -1.8, "lower_mark_eV": -4.1, "upper_mark_eV": -0.1}, "Ir 5d": {"electrons_per_atom": 7.8, "centre_eV": -3.01, "lower_mark_eV": -3.4, "upper_mark_eV": -2.5}, "Ag 4d": {"electrons_per_atom": 9.7, "centre_eV": -5.16, "lower_mark_eV": -5.3, "upper_mark_eV": -5.0}}, "states_at_the_fermi_level_per_eV_per_atom": 1.05, "mean_states_per_eV_per_atom_in_ranges_from_the_fermi_level": {"−1.5 to 0 eV": 0.78, "−0.3 to 0 eV": 1.01, "0 to 0.3 eV": 1.42, "0 to 1.5 eV": 1.42}, "shares_at_the_fermi_level_percent": {"La 5d": 72, "La 4f": 8, "Ir 5d": 2, "Ag 4d": 1, "the rest": 17}, "states_at_the_fermi_level_per_eV_per_atom_of_its_element": {"La 5d": 1.2, "La 4f": 0.13, "Ir 5d": 0.17, "Ag 4d": 0.061}}, "ground_state": {"method": "r²SCAN", "program": "our DFT code", "energy_above_hull_meV_per_atom": 26, "magnetic_order": "none"}, "notes_on_the_results": {"notes": ["Within 1.5 eV of the Fermi level the density of states, per eV and atom and averaged over about 0.1 eV, is highest (2.15) at the upper end of that range. Within 1.5 eV of the Fermi level it is lowest (0.47) at −0.95 eV.", "The remaining notes are on the crystal's structure and ground state.", "The crystal lies 26 meV per atom above another structure of this formula, one built by analogy with a form of La₅IrSb₂, in space group Pnma."]}, "run_times": {"this_property": ["Our DFT code, r²SCAN single point with density of states (16 atoms, 105 k-points, 672-point k-mesh for the density of states): 2.1 min on 16 vCPUs (Intel Xeon)."]}}